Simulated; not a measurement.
{"formula": "Ti3PdO", "space_group": "Pm-3m", "property": "electric field gradients and quadrupole couplings", "method": {"name": "r²SCAN", "program": "dft", "known_error": "In our tests on 74 crystals, none a known magnet or with a U, 83 quadrupole couplings lay typically 10% from the measured ones, but small ones can be far off, and in four salts with nearly degenerate d orbitals Fe's Mössbauer splittings were mostly 1.6 to 3 times too large."}, "notes": ["The gradients are for atoms at rest. Vzz is the tensor's principal value of largest size. A coupling is the size of eQVzz/h, for the isotope's tabulated quadrupole moment Q (Stone, IAEA, INDC(NDS)-0833, 2021).", "The gradients are those of the magnetic state, whose order, uneven filling of the orbitals or slight distortion can give a site a gradient or an asymmetry that the structure's symmetry forbids. Where it makes a site's atoms differ, the largest is given. An NQR line leaves out the hyperfine field of that order, which would split it."], "caution": "The crystal's structure or ground state is in some doubt; see the notes after the results.", "structure": {"cell": {"a": 4.082}, "sites": [["Ti", "3c", 0, 0.5, 0.5], ["Pd", "1a", 0, 0, 0], ["O", "1b", 0.5, 0.5, 0.5]], "relaxed_in": "r²SCAN", "starting_structure": "a calculated one from the Alexandria database"}, "values": {"sites": {"Ti": {"Vzz_1e21_V_per_m2": -1.52, "asymmetry": 0.0, "Vzz_axis": "along ⟨100⟩ (towards a neighbouring O)", "isotope": "49Ti", "quadrupole_coupling_size_MHz": 9.05, "highest_NQR_line_MHz": 1.94}, "Pd": {"Vzz_1e21_V_per_m2": 0.0}, "O": {"Vzz_1e21_V_per_m2": 0.0}}}, "ground_state": {"method": "r²SCAN", "program": "dft", "energy_above_hull_meV_per_atom": 37, "magnetic_order": "ferromagnetic"}, "notes_on_the_results": {"notes": ["Among the atoms of Ti, Vzz lies along 3 different directions.", "The remaining notes are on the crystal's structure and ground state.", "Another structure of this formula, one from the Materials Project in space group I4/mcm, lies 17 meV per atom below the crystal.", "DFT often gives a metal weak moments that the real one lacks, so this one's may not be real."]}, "run_times": {"this_property": ["r²SCAN single point with electric field gradients, 2 runs (5 atoms, spin-polarised): 31 s (2,916 k-points) and 51 s (5,488 k-points) on 4 vCPUs (Intel Xeon)."]}}